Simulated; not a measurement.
{"formula": "CaCO3·6H2O", "space_group": "C2/c", "property": "refractive index and optical absorption", "method": {"name": "r²SCAN+rVV10 by independent particles, moved to HSE06's gap, without excitons, local fields, phonons or spin–orbit coupling", "program": "dft", "known_error": "In our tests on three crystals of molecules or rare-gas atoms the refractive index was 6 to 9% too high, partly because their relaxed cells are denser than the measured ones."}, "notes": ["The onsets rest on HSE06's gap, which is too narrow in such crystals, and leave out excitons, which lower a real edge and so take back much of that error, or reverse it. In our two tests, that gap lay 0.3 and 0.4 eV above the measured edge of absorption.", "The remaining notes are on the crystal's structure and ground state.", "In a crystal of molecules, the gap in r²SCAN+rVV10 was typically 35 to 45% narrower than by G₀W₀ in our tests."], "structure": {"cell": {"a": 8.599, "b": 8.222, "c": 10.83, "beta": 110.64}, "sites": [["Ca", "4e", 0, 0.1496, 0.25], ["H", "8f", 0.0779, 0.1902, 0.0012], ["H", "8f", 0.1257, 0.3974, 0.6497], ["H", "8f", 0.1289, 0.4941, 0.334], ["H", "8f", 0.1567, 0.3394, 0.0945], ["H", "8f", 0.1857, 0.4075, 0.5266], ["H", "8f", 0.2149, 0.1155, 0.6419], ["C", "4e", 0, 0.8064, 0.25], ["O", "4e", 0, 0.6503, 0.25], ["O", "8f", 0.0242, 0.1135, 0.6561], ["O", "8f", 0.1242, 0.2252, 0.0939], ["O", "8f", 0.1729, 0.3852, 0.3636], ["O", "8f", 0.2097, 0.4444, 0.618]], "relaxed_in": "r²SCAN+rVV10", "starting_structure": "a measured one from the Crystallography Open Database"}, "values": {"refractive_index_at_long_wavelengths": 1.53, "electronic_permittivity": 2.34, "refractive_index_at_589_nm": 1.54, "refractive_index_at_589_nm_by_polarisation": {"at 36° from a": 1.48, "along b": 1.56, "at 15° from c": 1.58}, "birefringence_at_long_wavelengths": 0.092, "birefringence_at_589_nm": 0.096, "abbe_number": 78, "onset_of_direct_absorption_at_1_per_μm_eV": 8.17, "onset_above_band_gap_eV": 1.16, "onset_of_direct_absorption_at_10_per_μm_eV": 8.55, "direct_absorption_at_589_nm_per_μm": 0, "efficiency_of_an_ideal_solar_cell_0.5_μm_thick_by_direct_absorption_percent": 0.0}, "measured": ["Measured: refractive index 1.545 (ikaite, at 589 nm, greatest principal value, approximate).", "Measured: refractive index 1.535 (monoclinic, at 589 nm, middle principal value).", "Measured: refractive index 1.545 (ikaite, at 589 nm, greatest principal value).", "Measured: refractive index 1.538 (ikaite, single crystal, at 589 nm, middle principal value)."], "ground_state": {"method": "r²SCAN+rVV10", "program": "dft", "energy_above_hull_meV_per_atom": 0, "magnetic_order": "none"}, "notes_on_the_results": {"notes": ["Every transition is moved up by 1.37 eV, which makes the least direct gap 7.01 eV, as in HSE06. That is also its band gap, to within 0.02 eV.", "The transition across r²SCAN+rVV10's least direct gap, at Γ, is weak: its Kane energy 2|p|²/m is 0.01 eV, as a mean over polarisations. That is summed over the 2 transitions within about 0.03 eV of the lowest. The first transition at that point whose mean Kane energy is 1 eV or more lies 1.36 eV higher.", "Direct absorption that is under 1 per μm, but can still matter in a thick piece, begins at the least direct gap of 7.01 eV.", "Some polarisation reaches 1 per μm at 8.01 eV, and at 8.25 eV all of them do, a spread of 0.24 eV. The first polarisation lies at 6° from a and the last nearly perpendicular to the ab plane, 87° apart.", "Up to 14 eV, the mean ε₂, smoothed by 0.1 eV, has peaks of 3.5 at 9.0 eV and 1.8 at 11.5 eV.", "The remaining notes are on the crystal's structure and ground state.", "Its volume ends 5% smaller than in the measured structure from which it began. The calculation leaves out thermal and zero-point expansion."]}, "run_times": {"this_property": ["HSE06 single point with band energies (46 atoms, 18 k-points, bands at 4 k-points): 17 s on 16 vCPUs (AMD EPYC).", "r²SCAN+rVV10 single point with independent-particle optics (46 atoms, 48 k-points, 193 bands, k·p interpolation between the k-points): 26 s on 16 vCPUs (AMD EPYC).", "r²SCAN+rVV10 single point with independent-particle optics (46 atoms, 48 k-points, 1 k-point for the optics, 84 empty bands): 19 s on 16 vCPUs (AMD EPYC).", "Together these used 17 vCPU-minutes."]}}